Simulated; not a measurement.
{"formula": "LaMg2In2", "space_group": "I4/mmm", "property": "electric field gradients and quadrupole couplings", "method": {"name": "r²SCAN", "program": "dft", "known_error": "In our tests on 74 crystals, 83 quadrupole couplings of various elements lay typically 10% from the measured ones, and within 25% four times in five, though small ones can be far off."}, "notes": ["The gradients are for atoms at rest. Vzz is the tensor's principal value of largest size. A coupling is the size of eQVzz/h, for the isotope's tabulated quadrupole moment Q (Stone, IAEA, INDC(NDS)-0833, 2021).", "Spin–orbit coupling is left out, which can move the gradients at and beside In. In our tests it moved some heavy elements' by next to nothing, and Bi's in Bi₂Se₃ by over half."], "caution": "Some of these results are doubtful; see the notes after them.", "values": {"sites": {"La": {"Vzz_1e21_V_per_m2": 6.64, "asymmetry": 0.0, "isotope": "139La", "quadrupole_coupling_size_MHz": 33.1, "highest_NQR_line_MHz": 7.09}, "Mg": {"Vzz_1e21_V_per_m2": -0.69, "asymmetry": 0.0, "isotope": "25Mg", "quadrupole_coupling_size_MHz": 3.32, "highest_NQR_line_MHz": 0.996}, "In": {"Vzz_1e21_V_per_m2": 2.24, "asymmetry": 0.0, "Vzz_axis": "along c (towards a neighbouring In)", "isotope": "115In", "quadrupole_coupling_size_MHz": 41.9, "highest_NQR_line_MHz": 6.98}}}, "structure": {"cell": {"a": 4.606, "c": 12.564}, "sites": [["La", "2a", 0, 0, 0], ["Mg", "4d", 0, 0.5, 0.25], ["In", "4e", 0, 0, 0.3899]], "relaxed_in": "r²SCAN", "starting_structure": "a calculated one from the Open Quantum Materials Database"}, "ground_state": {"method": "r²SCAN", "program": "dft", "energy_above_hull_meV_per_atom": 0, "magnetic_order": "none"}, "notes_on_the_results": {"notes": ["By Löwdin's projections, In's p orbital along the axis of Vzz holds 0.98 electrons, and the two across it 1.06 each on average. These counts move charge from anions to cations, so they compare only between sites with like neighbours, and to about 0.03 electron. In our tests an imbalance of under 0.2 electron followed the gradient poorly.", "At La and Mg, a coarser mesh of k-points may change the gradient by up to a quarter, or by 0.04 × 10²¹ V/m² where it is small."]}, "run_times": {"this_property": ["r²SCAN single point with electric field gradients, 2 runs (5 atoms): 14 s (1,600 k-points) and 22 s (3,087 k-points) on 4 vCPUs (AMD EPYC).", "r²SCAN single point (5 atoms, 800 k-points): 11 s on 4 vCPUs (AMD EPYC).", "Together these used 3.1 vCPU-minutes."]}}